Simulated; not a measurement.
{"formula": "Pt2VAl", "space_group": "P4/mmm", "property": "altermagnetism and spin splitting", "method": {"name": "r²SCAN", "program": "dft", "known_error": "Its classing of a given order agreed with a second analysis for all 137 antiferromagnets in our tests, so it is as sure as the calculated order and structure."}, "notes": ["In the calculated order, spins are opposed in all of the V–V pairs at 2.82 Å and in none at 3.99 Å. The real crystal's pattern can be another.", "The values leave out spin–orbit coupling.", "The remaining notes are on the crystal's structure and ground state.", "r²SCAN can give a metal moments that are too large, or that the real one lacks, and can choose the wrong order."], "values": {"is_altermagnet": false, "largest_spin_moment_within_a_sphere_μB": 1.84}, "structure": {"cell": {"a": 2.818, "c": 7.279}, "sites": [["Pt", "2g", 0, 0, 0.2686], ["V", "1c", 0.5, 0.5, 0], ["Al", "1d", 0.5, 0.5, 0.5]], "relaxed_in": "r²SCAN", "starting_structure": "a calculated one from the Alexandria database"}, "ground_state": {"method": "r²SCAN", "program": "dft", "energy_above_hull_meV_per_atom": 31, "magnetic_order": "antiferromagnetic"}, "notes_on_the_results": {"notes": ["It isn't an altermagnet, since a translation takes one spin's atoms to the other's, which makes the two spins' bands the same at every k-point. None of the orders that were searched is one."]}}